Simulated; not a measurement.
{"formula": "Ba2PtAu6Bi", "space_group": "C2/m", "property": "plasma frequency and Fermi velocity", "method": {"name": "r²SCAN", "program": "The DFT code and BoltzTraP2 26.3.1", "known_error": "In our tests on 28 metals, its plasma frequencies missed the measured ones by 13% in the median and were mostly too high, most of all in the magnets Fe and FeSn, at 1.7 and 2.6 times the measured."}, "notes": ["BoltzTraP2 interpolated the bands from 1566 irreducible k-points. The sums over the Fermi surface are at 300 K, without spin–orbit coupling. The plasma frequency is Drude's, unscreened. All electrons are taken to have one mean free path λ, which isn't calculated. Correlations that make electrons heavier are left out."], "values": {"plasma_frequency_eV": 2.81, "rms_fermi_velocity_1e5_m_per_s": 4.94, "resistivity_times_mean_free_path_1e-16_ohm_m2": 33.8, "lowest_plasma_frequency_eV": 2.32, "highest_plasma_frequency_eV": 3.08, "resistivity_times_mean_free_path_along_best_axis_1e-16_ohm_m2": 28.8, "resistivity_times_mean_free_path_along_worst_axis_1e-16_ohm_m2": 43.7}, "structure": {"cell": {"a": 13.58, "b": 5.562, "c": 9.724, "beta": 134.18}, "sites": [["Ba", "4i", 0.2651, 0, 0.7307], ["Pt", "2a", 0, 0, 0], ["Au", "4i", 0.2441, 0, 0.0882], ["Au", "8j", 0.0077, 0.2484, 0.7683], ["Bi", "2d", 0, 0.5, 0.5]], "relaxed_in": "r²SCAN", "starting_structure": "a calculated one from the Alexandria database"}, "ground_state": {"method": "r²SCAN", "program": "dft", "energy_above_hull_meV_per_atom": 107, "magnetic_order": "none"}, "notes_on_the_results": {"notes": ["The plasma frequency is 3.08 eV at 15° from c, 2.98 along b and 2.32 at 15° from the normal to the bc plane, with a root mean square of 2.81. On their own k-mesh, these sums have 0.33 states per eV and atom at the Fermi level.", "The resistivity times λ is 28.8 × 10⁻¹⁶ Ω m² at 19° from c, 32.1 along b and 43.7 at 19° from the normal to the bc plane, with a harmonic mean of 33.8."]}, "run_times": {"this_property": ["r²SCAN single point with band energies, 8 runs (10 atoms, 160 k-points): from 21 s (bands at 86 k-points) to 60 s (bands at 320 k-points) on 16 vCPUs (Intel Xeon), summing to 5.4 min.", "BoltzTraP2, band interpolation and Boltzmann transport, 4 runs (10 atoms, 4 bands): from 3 s (86 irreducible k-points) to 10 s (1,566 irreducible k-points) on 4 vCPUs (AMD EPYC), summing to 20 s.", "Together these used 87 vCPU-minutes."]}}